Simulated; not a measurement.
{"formula": "Ba2CaRh", "space_group": "Immm", "property": "optical response and colour of a metal", "method": {"name": "r²SCAN+rVV10", "program": "dft", "known_error": "In our tests on 21 metals, its reflectance near 633 nm missed the measured one by 4 percentage points in the median, but by 19 to 28 in copper, TiN and AuAl₂, and in an earlier test by 38 in VN."}, "notes": ["The spectrum is that of independent particles, without local fields or spin–orbit coupling. The free electrons' damping isn't calculated, but taken as 0.1 eV. The transitions between bands are smeared by 0.1 eV, and their lifetimes, which would smooth peaks and dips, are left out.", "Local fields would change ε most for light polarised perpendicular to its layers."], "caution": "Some of these results are doubtful; see the notes after them.", "structure": {"cell": {"a": 4.491, "b": 5.701, "c": 13.022}, "sites": [["Ba", "4i", 0, 0, 0.347], ["Ca", "2a", 0, 0, 0], ["Rh", "2d", 0.5, 0, 0.5]], "relaxed_in": "r²SCAN+rVV10", "starting_structure": "a calculated one from the Alexandria database"}, "values": {"unscreened_plasma_energy_of_free_electrons_eV": null, "reflectance_percent": null, "colour_CIELAB": null}, "ground_state": {"method": "r²SCAN+rVV10", "program": "dft", "energy_above_hull_meV_per_atom": 24, "magnetic_order": "ferromagnetic", "kind_of_order_is_decided_in_this_method": false}, "notes_on_the_results": {"notes": ["The DFT code's run for the spectrum lost most of the crystal's weak moments, so these figures aren't those of its magnetic state. They aren't given as values.", "The free electrons' plasma energy is 2.41 eV (2.6 along a, 2.4 along b and 2.3 along c). The plasmon is given for light polarised along a, where the crystal conducts best. That polarisation's ε₁ first rises through zero at 0.45 eV, but with an ε₂ of 33 that is too damped to count as a plasmon. The lowest zero that is sharp, or has little loss, is the plasmon at 5.81 eV. By axis, the lowest plasmons are: 5.81 eV (a zero at 0.45 eV is too damped) along a, 5.79 eV (a zero at 0.40 eV is too damped) along b and 5.70 eV (a zero at 0.45 eV is too damped) along c.", "The transitions between bands give a mean ε₂ of 26 at 0.5 eV, 21 at 1 eV, 11 at 2 eV, 6.7 at 3 eV and 2.3 at 5 eV. Up to 8 eV, it has local peaks of 29 at 0.7 eV and 2.5 at 6.6 eV. For light polarised along a, their ε₂ is already over 1 at 0.3 eV, the lowest energy that is looked at, so no onset is given. A clear window, in which it stays under 1 just above the plasmon, is looked for only where the plasmon lies under 5 eV.", "At 633 nm (1.96 eV) the mean ε is 0.56 + 11i, which carries no surface plasmon at this wavelength, so that the quality −ε₁/ε₂ counts as 0, and a flat surface reflects 45%, as a mean over polarisations. By axis, ε is 2.2 + 13i along a, −2.6 + 5.9i along b and 2.0 + 14i along c. By axis it reflects 44% along a, 46% along b and 46% along c, a contrast of 2 points.", "It reflects 47% at 450 nm, 41% at 550 nm and 46% at 650 nm, with a dip to 41% at 554 nm. In daylight that is a lightness L* of 71, with a* = 3 (red is positive and green negative) and b* = −4 (yellow is positive and blue negative), for a chroma of 5.", "An opaque piece absorbs 51% of sunlight (AM1.5G), and a free film 10 nm thick, with its ε averaged over directions, would pass 38% of daylight.", "A sphere of it in water, far smaller than the wavelength, has a cross-section for absorption, in μm² for each μm³, of 26 from 400 to 700 nm and 8.7 from 700 to 1350 nm, as means over photon energy. Between 0.5 and 5 eV its most prominent peak is at 4.42 eV, where it is 125 and ε is −2.3 + 2.7i for the polarisation that absorbs most. The sphere's plasmon needs ε₁ near −3.5 and a small ε₂.", "From 800 to 2500 nm the transitions between bands give a mean ε₂ of 21. Within that range their ε₂ is 26 at 0.5 eV, 29 at 0.75 eV, 21 at 1 eV, 17 at 1.25 eV and 14 at 1.5 eV.", "From 0.77 eV to 2.47 eV, ε₁ is negative for one polarisation and positive for another, and that is the widest of several such stretches. But to count as hyperbolic it has to be larger in size than ε₂ in both, and no such range is 0.05 eV wide. Within that stretch it comes nearest at 1.68 eV, where ε is 1.9 + 14i along a, −6.9 + 8.7i along b and 4.6 + 13i along c.", "The remaining notes are on the crystal's structure and ground state.", "The magnetic order is undecided, since no order with opposed spins was tried. DFT often gives a metal weak moments that the real one lacks, so this one's may not be real."]}, "run_times": {"this_property": ["r²SCAN+rVV10 single point with independent-particle optics (4 atoms, 1,296 k-points, 64 empty bands, k·p interpolation between the k-points, spin-polarised): 13 min on 16 vCPUs (AMD EPYC)."]}}